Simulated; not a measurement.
{"material": "amorphous Hf₈₆La₁₄ oxynitride with 6% N", "family": "amorphous high-κ oxides", "design": {"base": "Hf", "second": "La", "second_percent": 14, "third": null, "third_percent": 0, "fourth": null, "fourth_percent": 0, "nitrogen": 6}, "nominal_atomic_percent": {"Hf": 29.93, "La": 4.87, "N": 3.91, "O": 61.29}, "method": "One cell of this glass, which learned potentials quenched from the melt and DFT then relaxed. One cell's values scatter about the glass's. Springs kept the hot anions from pairing. So fast a quench leaves more disorder than a real glass has, and the composition may really crystallise or unmix. VASP then calculated the cells in r²SCAN+rVV10 at one k-point, without spin. A cell counts as relaxed if no force is over 0.15 eV/Å. A learned potential proposes how the ions follow a strain or a field, and directions in which it slides are pinned. That can leave one cell's modulus a fifth too high. The moduli are Voigt's averages, an upper bound. Neighbours are counted within 1.32 times the cation's usual distance to its three nearest anions, and their means are over the cations. The mean bond length averages each kind of bond's median. The formation energy is from the elements' crystals and molecules, whose runs had their own cutoff and k-meshes, with no correction. The electrons' responses are plain r²SCAN's. The spectrum is of independent electrons on a finer mesh, with the empty bands raised by HSE06's shift. Tauc's line is fitted where α is 30,000 to 200,000 per cm, and no gap is given where it ends well below the cells' lowest transitions. The index is at 633 nm, from ε∞ in a finite field, with that spectrum's dispersion.", "check_against_measurements": {"summary": "Against measurements on dense films and bulk glasses of oxides and oxynitrides, this method's mean error, and its root-mean-square error in a change, were: density 1% low and 5% (45 cases); Young's modulus 18% low and 21% (29 cases); index 1% high and 3% (34 cases); dielectric constant κ 3% low and 37% (76 cases); Tauc gap 13% low and 23% (31 cases, and 1 with no value). Over amorphous materials of all sorts, they were 1% high and 2% for 50 bond lengths, and 1% high and 13% for 53 coordination numbers. No formation energy or thermal conductivity was compared.", "properties": {"density": {"bar": "met", "least_change_taken_as_resolved": "12%"}, "Young's modulus": {"bar": "missed, with an error in a change of 21% (23% among films), against a bar of 11% and 64% for predicting no change", "least_change_taken_as_resolved": "26%"}, "refractive index": {"bar": "missed, with an error in a change of 4.1% among films, against a bar of 3.5% and 19% for predicting no change", "least_change_taken_as_resolved": "7%"}, "dielectric constant κ": {"bar": "missed, with an error in a change of 37% (45% among films), against a bar of 15% and 90% for predicting no change", "least_change_taken_as_resolved": "57%"}, "Tauc gap": {"bar": "missed, with an error in a change of 23%, against a bar of 9% and 39% for predicting no change", "least_change_taken_as_resolved": "26%"}, "mean bond length": {"bar": "missed, with an error in a change of 2.7% among films, against a bar of 2% and 22% for predicting no change", "least_change_taken_as_resolved": "4%"}, "mean coordination number": {"bar": "missed, with an error in a change of 13% (15% among films), against a bar of 10% and 69% for predicting no change", "least_change_taken_as_resolved": "17%"}}}, "atoms_in_the_cell": {"Hf": 30, "La": 4, "N": 4, "O": 60}, "density_g_per_cm3": 9.488, "youngs_modulus_gpa": 161.587, "mean_coordination": 6.618, "mean_bond_length_angstrom": 2.182, "formation_energy_ev_per_atom": -3.626, "static_dielectric_constant": 20.479, "refractive_index": 2.169, "tauc_gap_ev": 4.556, "bulk_modulus_gpa": 138.831, "shear_modulus_gpa": 61.863, "electronic_dielectric_constant": 4.547, "hse06_gap_between_levels_at_gamma_ev": 4.087, "failures": [], "structure_from_the_learned_potential": {"cubic_cell_side_angstrom": 10.687, "positions_angstrom": {"Hf": [[4.735, 7.092, 0.212], [8.778, 6.755, 10.448], [4.572, 1.494, 7.645], [0.227, 4.754, 1.16], [5.605, 3.997, 5.593], [3.192, 1.658, 4.859], [3.968, 7.327, 7.699], [8.699, 6.716, 4.919], [7.745, 1.908, 7.08], [8.758, 10.032, 1.302], [2.458, 2.228, 10.356], [6.322, 9.833, 6.083], [0.41, 1.522, 6.925], [2.277, 3.832, 7.52], [5.273, 0.368, 0.24], [4.688, 6.851, 4.43], [10.063, 3.701, 4.629], [1.051, 6.771, 8.651], [7.005, 6.976, 7.799], [7.327, 5.345, 2.266], [2.792, 10.134, 2.641], [0.515, 8.036, 2.203], [8.989, 1.79, 10.19], [2.114, 9.466, 6.045], [1.492, 6.767, 4.809], [2.529, 9.478, 9.905], [0.285, 1.603, 2.245], [9.229, 4.743, 7.89], [9.59, 10.196, 4.503], [6.268, 8.707, 2.552]], "La": [[6.899, 1.786, 3.193], [9.502, 9.33, 8.069], [3.759, 4.033, 2.358], [6.015, 3.858, 9.985]], "N": [[8.857, 5.026, 0.941], [1.714, 8.546, 3.832], [2.173, 1.42, 3.044], [0.204, 10.351, 6.09]], "O": [[6.861, 1.574, 10.42], [9.432, 10.542, 10.228], [0.525, 4.716, 8.294], [8.072, 0.216, 5.797], [4.565, 5.191, 0.598], [7.967, 8.177, 6.25], [3.841, 3.19, 6.294], [5.318, 6.004, 6.324], [1.305, 2.232, 8.576], [0.276, 6.401, 10.619], [4.773, 2.688, 4.03], [6.758, 6.953, 0.919], [7.813, 10.041, 3.267], [3.041, 9.165, 7.85], [5.349, 6.509, 9.013], [0.027, 2.57, 0.367], [3.26, 10.34, 4.596], [3.676, 3.174, 8.862], [1.93, 0.43, 0.472], [0.316, 3.555, 2.874], [7.327, 7.139, 3.483], [3.842, 0.595, 9.352], [7.774, 8.169, 9.215], [9.562, 3.064, 6.545], [2.089, 3.957, 0.648], [3.054, 5.633, 4.202], [7.68, 5.495, 9.124], [2.929, 7.293, 9.618], [10.516, 5.567, 5.356], [5.629, 8.495, 7.36], [10.521, 10.215, 2.53], [1.315, 2.986, 5.72], [4.628, 7.489, 2.386], [4.48, 9.143, 10.577], [2.565, 0.885, 6.737], [5.595, 8.795, 4.506], [8.337, 3.152, 8.812], [7.233, 2.837, 5.263], [9.87, 8.138, 4.15], [2.075, 8.72, 1.172], [6.456, 3.609, 1.828], [8.571, 4.827, 3.836], [4.809, 10.453, 2.242], [5.077, 0.774, 5.787], [3.336, 7.687, 5.727], [9.421, 1.052, 8.084], [4.285, 2.144, 0.707], [9.676, 6.745, 8.401], [0.977, 7.687, 6.668], [7.968, 5.53, 6.509], [6.421, 0.474, 7.839], [9.84, 1.601, 4.087], [6.838, 9.775, 0.879], [9.339, 8.115, 1.243], [8.801, 1.41, 1.59], [0.744, 8.781, 9.218], [6.037, 3.04, 7.54], [2.648, 5.767, 7.526], [0.737, 6.126, 2.68], [5.675, 5.131, 3.869]]}}, "structure_relaxed_by_dft": {"cubic_cell_side_angstrom": 10.663, "positions_angstrom": {"Hf": [[4.715, 7.075, 0.207], [8.751, 6.739, 10.428], [4.545, 1.484, 7.628], [0.226, 4.741, 1.161], [5.599, 3.988, 5.576], [3.183, 1.655, 4.848], [3.962, 7.308, 7.673], [8.672, 6.702, 4.898], [7.716, 1.901, 7.055], [8.756, 10.012, 1.301], [2.44, 2.219, 10.328], [6.308, 9.807, 6.075], [0.389, 1.527, 6.905], [2.273, 3.827, 7.494], [5.269, 0.371, 0.225], [4.674, 6.84, 4.408], [10.023, 3.696, 4.615], [1.051, 6.756, 8.634], [6.989, 6.954, 7.776], [7.287, 5.344, 2.261], [2.78, 10.095, 2.634], [0.522, 7.991, 2.169], [8.981, 1.789, 10.154], [2.121, 9.451, 6.041], [1.485, 6.752, 4.812], [2.526, 9.456, 9.892], [0.293, 1.602, 2.246], [9.212, 4.734, 7.861], [9.577, 10.168, 4.492], [6.242, 8.717, 2.548]], "La": [[6.872, 1.771, 3.159], [9.488, 9.294, 8.043], [3.752, 4.004, 2.352], [5.998, 3.846, 9.958]], "N": [[8.832, 5.005, 0.932], [1.729, 8.513, 3.802], [2.179, 1.439, 3.038], [0.211, 10.325, 6.078]], "O": [[6.854, 1.577, 10.387], [9.429, 10.514, 10.201], [0.528, 4.698, 8.309], [8.058, 0.21, 5.794], [4.562, 5.179, 0.607], [7.943, 8.161, 6.234], [3.831, 3.186, 6.28], [5.306, 5.999, 6.305], [1.298, 2.217, 8.556], [0.275, 6.414, 10.625], [4.771, 2.677, 4.032], [6.751, 6.935, 0.903], [7.801, 10.008, 3.27], [3.046, 9.146, 7.841], [5.338, 6.485, 8.994], [0.05, 2.555, 0.362], [3.25, 10.319, 4.58], [3.666, 3.165, 8.84], [1.932, 0.417, 0.501], [0.305, 3.548, 2.866], [7.273, 7.129, 3.494], [3.81, 0.591, 9.333], [7.752, 8.16, 9.188], [9.526, 3.053, 6.529], [2.088, 3.96, 0.628], [3.047, 5.607, 4.197], [7.666, 5.481, 9.094], [2.924, 7.27, 9.594], [10.475, 5.546, 5.379], [5.611, 8.474, 7.348], [10.517, 10.183, 2.522], [1.302, 2.994, 5.706], [4.611, 7.479, 2.375], [4.487, 9.122, 10.552], [2.56, 0.884, 6.726], [5.564, 8.788, 4.503], [8.316, 3.147, 8.789], [7.239, 2.837, 5.232], [9.859, 8.109, 4.138], [2.102, 8.667, 1.16], [6.436, 3.593, 1.824], [8.555, 4.84, 3.805], [4.814, 10.451, 2.237], [5.064, 0.767, 5.777], [3.317, 7.672, 5.711], [9.393, 1.052, 8.068], [4.28, 2.139, 0.693], [9.654, 6.731, 8.385], [0.965, 7.681, 6.674], [7.937, 5.507, 6.481], [6.389, 0.467, 7.836], [9.823, 1.587, 4.091], [6.837, 9.776, 0.883], [9.305, 8.089, 1.258], [8.788, 1.412, 1.579], [0.747, 8.766, 9.207], [6.021, 3.037, 7.51], [2.626, 5.759, 7.483], [0.722, 6.096, 2.701], [5.663, 5.121, 3.848]]}}, "run_times": ["melt and quench on the learned potential PET-MAD-S 1.6 (with VASP's single points, to correct its pressure), 6 runs (98 to 103 atoms): 3,872 to 12,545 s each on 4 vCPUs (AMD EPYC, Intel Xeon).", "r²SCAN+rVV10 relaxation in VASP, 6 runs (98 to 103 atoms): 424 to 1,937 s each on 16 vCPUs (AMD EPYC, Intel Xeon).", "r²SCAN response to a field in VASP, 4 runs (98 to 103 atoms): 2,346 to 3,292 s each on 16 vCPUs (AMD EPYC).", "r²SCAN+rVV10 force constants in VASP, 4 runs (98 to 103 atoms): 774 to 2,117 s each on 16 vCPUs (AMD EPYC, Intel Xeon).", "r²SCAN+rVV10 elastic constants in VASP, 6 runs (98 to 103 atoms): 1,191 to 3,426 s each on 16 vCPUs (AMD EPYC, Intel Xeon).", "HSE06 levels in VASP, 4 runs (98 to 103 atoms): 284 to 720 s each on 16 vCPUs (AMD EPYC, Intel Xeon).", "r²SCAN optical spectrum in VASP, 4 runs (98 to 103 atoms): 681 to 1,472 s each on 16 vCPUs (AMD EPYC, Intel Xeon)."]}